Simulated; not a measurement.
{"formula": "ScAg2", "space_group": "I4/mmm", "property": "surface energy and work function", "of": {"face": "(0 0 1)", "termination": "Ag, with Sc at 1.49 Å beneath it as cut"}, "method": {"name": "r²SCAN on a slab", "program": "dft", "known_error": "In our r²SCAN tests, work functions were 0.2 eV too low on average and up to 0.7 (37 faces of 16 crystals), and five elements' mean surface energies within 21% of measurement; compounds' are untested."}, "notes": ["The surface stress is rough: in our test on one face of a metal, it went from 0.8 to 1.9 N/m with the mesh and the thickness.", "The cut breaks 32.0 Ag–Ag (2.91 Å) and 16.0 Sc–Ag (2.97 Å) bonds per nm², for the two new faces together.", "The slab is bare and stoichiometric. A learned potential (PET-OMat) chose its cut and starting positions, from which r²SCAN relaxed it. A reconstruction may have been missed, and no other thickness was tried."], "values": {"surface_energy_J_per_m2": 1.5, "work_function_eV": 4.44, "tensile_surface_stress_averaged_over_directions_N_per_m": 1.5, "outer_atoms_move_out_from_slab_middle_A": {"Ag": 0.03}}, "structure": {"cell": {"a": 3.535, "c": 8.911}, "sites": [["Sc", "2a", 0, 0, 0], ["Ag", "4e", 0, 0, 0.3331]], "relaxed_in": "r²SCAN", "starting_structure": "a calculated one from the Materials Project", "slab": {"atoms": 12, "thickness_A": 17.8, "surface_cell": {"a": 3.53, "b": 3.53, "gamma": 90.0}}}, "ground_state": {"method": "r²SCAN", "program": "dft", "energy_above_hull_meV_per_atom": 0, "magnetic_order": "none"}, "run_times": {"this_property": ["The learned potential PET-OMat, first guess at the structure, which DFT may not use (3 atoms): 6 s on 4 vCPUs (Intel Xeon).", "The learned potential PET-OMat, screening and relaxations of candidate slabs, 3 runs (at most 112 atoms): from 16 s (1 face) to 62 s (12 faces) on 16 vCPUs (Intel Xeon), summing to 96 s.", "r²SCAN relaxation in a fixed cell, 4 runs (cell with vacuum): from 12 s (12 atoms, 121 k-points, 3 steps) to 84 s (30 atoms, 44 k-points, 4 steps) on 16 vCPUs (AMD EPYC), summing to 2.7 min.", "r²SCAN single point, 3 runs (cell with vacuum): from 21 s (18 atoms, 121 k-points) to 1.7 min (30 atoms, 96 k-points) on 16 vCPUs (AMD EPYC), summing to 3.0 min.", "r²SCAN single point, 5 runs: from 25 s (3 atoms, 3,146 k-points) to 39 s (6 atoms, 1,920 k-points) on 4 vCPUs (AMD EPYC), summing to 2.6 min.", "Together these used 2.1 vCPU-hours.", "These runs were for 4 cuts of its faces together."]}}